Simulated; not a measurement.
{"formula": "Ba3Dy2O5Cl2", "space_group": "I4/mmm", "property": "electric field gradients and quadrupole couplings", "method": {"name": "r²SCAN", "program": "our DFT code", "known_error": "In our tests on 74 crystals, 83 quadrupole couplings of various elements lay typically 10% from the measured ones, and within 25% four times in five, though small ones can be far off."}, "notes": ["The gradients are for atoms at rest. Vzz is the tensor's principal value of largest size. A coupling is the size of eQVzz/h, for the isotope's tabulated quadrupole moment Q (Stone, IAEA, INDC(NDS)-0833, 2021). A site's number counts its element's sites in the structure's order.", "Any hyperfine field from the 4f moments of Dy is left out.", "The remaining notes are on the crystal's structure and ground state.", "Dy is calculated as trivalent, with its 4f electrons held in the core, so their moment and levels are left out. Its PAW file is pslibrary's, regenerated with an added f projector that was set by agreement with VASP.", "The gap in r²SCAN is usually too narrow, but the 4f levels that are left out, above all Pr's and Tb's, can really lie inside a wide gap, and make the real one narrower still."], "structure": {"cell": {"a": 4.423, "c": 24.914}, "sites": [["Ba", "2a", 0, 0, 0], ["Ba", "4e", 0, 0, 0.1617], ["Dy", "4e", 0, 0, 0.4146], ["O", "2b", 0, 0, 0.5], ["O", "8g", 0, 0.5, 0.0968], ["Cl", "4e", 0, 0, 0.2948]], "relaxed_in": "r²SCAN", "starting_structure": "a calculated one from the Open Quantum Materials Database"}, "values": {"sites": {"Ba1": {"Vzz_1e21_V_per_m2": 1.43, "asymmetry": 0.0, "isotope": "137Ba", "quadrupole_coupling_size_MHz": 8.17, "highest_NQR_line_MHz": 4.09}, "Ba2": {"Vzz_1e21_V_per_m2": -0.31, "asymmetry": 0.0, "isotope": "137Ba", "quadrupole_coupling_size_MHz": 1.75, "highest_NQR_line_MHz": 0.876}, "Dy": {"Vzz_1e21_V_per_m2": null}, "O1": {"Vzz_1e21_V_per_m2": -3.72, "asymmetry": 0.0, "isotope": "17O", "quadrupole_coupling_size_MHz": 2.3, "highest_NQR_line_MHz": 0.69}, "O2": {"Vzz_1e21_V_per_m2": -3.27, "asymmetry": 0.47, "isotope": "17O", "quadrupole_coupling_size_MHz": 2.02, "highest_NQR_line_MHz": 0.584}, "Cl": {"Vzz_1e21_V_per_m2": 1.01, "asymmetry": 0.0, "Vzz_axis": "along c (along its bonds to Ba and Dy)", "isotope": "35Cl", "quadrupole_coupling_size_MHz": 2.0, "highest_NQR_line_MHz": 1.0}}}, "ground_state": {"method": "r²SCAN", "program": "our DFT code", "energy_above_hull_meV_per_atom": 0, "magnetic_order_without_4f_moments": "none"}, "notes_on_the_results": {"notes": ["In 10²¹ V/m², Vzz comes out as +25.4 (asymmetry 0.00) at Dy. That isn't given as a value, since the 4f electrons are frozen as a round shell, which leaves out their own gradient.", "By Löwdin's projections, Cl's p orbital along the axis of Vzz holds 1.81 electrons, and the two across it 1.83 each on average. These counts move charge from anions to cations, so they compare only between sites with like neighbours, and to about 0.03 electron. In our tests an imbalance of under 0.2 electron followed the gradient poorly."]}, "run_times": {"this_property": ["Our DFT code, r²SCAN single point with electric field gradients (12 atoms, 144 k-points): 11 s on 4 vCPUs (AMD EPYC).", "Our DFT code, r²SCAN single point (12 atoms, 144 k-points): 13 s on 4 vCPUs (AMD EPYC).", "Together these used 96 vCPU-seconds."]}}